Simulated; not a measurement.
{"formula": "BaNi3Au2", "space_group": "P6/mmm", "property": "electric field gradients and quadrupole couplings", "method": {"name": "r²SCAN", "program": "our DFT code", "known_error": "These runs use our DFT code's usual PAW data, as the ground state did."}, "notes": ["The gradients are for atoms at rest. Vzz is the tensor's principal value of largest size. A coupling is the size of eQVzz/h, for the isotope's tabulated quadrupole moment Q (Stone, IAEA, INDC(NDS)-0833, 2021).", "Spin–orbit coupling is left out, which can move the gradients at and beside Au. In our tests it moved some heavy elements' by next to nothing, and Bi's in Bi₂Se₃ by over half.", "The gradients are those of the magnetic state, whose order, uneven filling of the orbitals or slight distortion can give a site a gradient or an asymmetry that the structure's symmetry forbids. Where it makes a site's atoms differ, the largest is given. An NQR line leaves out the hyperfine field of that order, which would split it.", "The remaining notes are on the crystal's structure and ground state.", "r²SCAN can give a metal moments that are too large, or that the real one lacks, and can choose the wrong order."], "caution": "Some of these results are doubtful; see the notes after them.", "values": {"sites": {"Ba": {"Vzz_1e21_V_per_m2": 12.8, "asymmetry": 0.0, "isotope": "137Ba", "quadrupole_coupling_size_MHz": 73.0, "highest_NQR_line_MHz": 36.5}, "Ni": {"Vzz_1e21_V_per_m2": -2.54, "asymmetry": 0.21, "isotope": "61Ni", "quadrupole_coupling_size_MHz": 9.94, "highest_NQR_line_MHz": 5.0}, "Au": {"Vzz_1e21_V_per_m2": -37.4, "asymmetry": 0.0, "Vzz_axis": "along c", "isotope": "197Au", "quadrupole_coupling_size_MHz": 494, "highest_NQR_line_MHz": 247}}}, "structure": {"cell": {"a": 5.49, "c": 4.133}, "sites": [["Ba", "1a", 0, 0, 0], ["Ni", "3g", 0.5, 0, 0.5], ["Au", "2c", "1/3", "2/3", 0]], "relaxed_in": "r²SCAN", "starting_structure": "a guess, made by putting other elements into a known structure and scaling its cell"}, "ground_state": {"method": "r²SCAN", "program": "our DFT code", "energy_above_hull_meV_per_atom": 288, "magnetic_order": "ferromagnetic", "kind_of_order_is_decided_in_this_method": false}, "notes_on_the_results": {"notes": ["By Löwdin's projections in our DFT code, Au's d orbitals hold 9.65 electrons, and dxy + dx²−y² − (dxz + dyz)/2 − dz² is +0.05, with z along the axis of Vzz. These counts move charge from anions to cations, so they compare only between sites with like neighbours, and to about 0.03 electron. A positive imbalance makes Vzz more positive, but uneven p orbitals, which aren't counted, often outweigh it.", "The gradient at Au is less sure than the known error says. Those of linear gold(I) were 11 to 38% too small, and those of square-planar gold(III) up to 1.9 mm/s off, most of all where the measured one is near zero.", "The gradient at Ni is less sure than the known error says. In our repeats of gradients over 0.3 × 10²¹ V/m² that passed our other checks, our DFT code's and VASP's sizes differed by over a quarter at 17 of 48 sites of Ni, against 4% of the sites of most other elements.", "At Ba and Ni, a coarser mesh of k-points may change the gradient by up to a quarter, or by 0.04 × 10²¹ V/m² where it is small.", "The remaining notes are on the crystal's structure and ground state.", "The magnetic order is undecided, since the lowest states are too close to rank with confidence."]}, "run_times": {"this_property": ["Our DFT code, r²SCAN single point with electric field gradients (6 atoms, 4,500 k-points, spin-polarised): 2.0 min on 4 vCPUs (Intel Xeon).", "Our DFT code, r²SCAN single point with electric field gradients on a coarser k-mesh as a check (6 atoms, 2,304 k-points, spin-polarised): 2.0 min on 4 vCPUs (Intel Xeon).", "Our DFT code, r²SCAN single point (6 atoms, 1,200 k-points, spin-polarised): 71 s on 4 vCPUs (AMD EPYC).", "Together these used 21 vCPU-minutes."]}}